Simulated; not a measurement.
{"formula": "Rb4IBr3", "space_group": "I4/mmm", "property": "orbital make-up of the electronic states", "method": {"name": "r²SCAN+rVV10, with Löwdin's projections of the states", "program": "our DFT code", "known_error": "In our tests on 61 crystals, our DFT code and VASP agreed within 0.05 eV on a centre and 1 point on a share nine times in ten, but another choice of orbitals often changes a share by 10 to 60% of itself, and typically moves a centre by 0.1 eV, or by 0.3 for an early metal's d and 0.7 for a metal's p."}, "notes": ["Our DFT code projects the states on free atoms' orbitals, made orthogonal by Löwdin's method, and our own script averages over energy, so counts and shares are approximate.", "A shell's centre is the mean energy of the middle 80% of its filled states, over all its element's atoms, and its marks are the means around their 10% and 90% points. Its count includes its share of the bonds, so a formally empty shell has one too.", "Energies are from the valence-band top, and states are counted down to −17 eV. A shell may have gaps between its marks, so its centre is a mean and needn't be a level. Weight in a distant band can pull a mark far out, and the centre too.", "The shares of the highest filled and the lowest empty state are means over any states that are degenerate with them. Those within 0.3 eV can differ, since a flatter band nearby can outweigh that state.", "These states are calculated without spin–orbit coupling, which would split Br 4p, I 5p and Rb 4p.", "The remaining notes are on the crystal's structure and ground state.", "The gap of a halide in r²SCAN+rVV10 is typically 25 to 35% too narrow, by our tests.", "With spin–orbit coupling a gap in r²SCAN+rVV10 is usually too narrow, so it needn't be nearer the real one than the gap without."], "caution": "Some of these results are doubtful; see the notes after them.", "values": {"filled_shells": {"Rb 4p": {"electrons_per_atom": 6.0, "centre_eV": -8.99, "lower_mark_eV": -9.1, "upper_mark_eV": -8.9}, "I 5p": {"electrons_per_atom": 5.7, "centre_eV": -0.29, "lower_mark_eV": -0.8, "upper_mark_eV": -0.1}, "Br 4p": {"electrons_per_atom": 5.8, "centre_eV": -0.56, "lower_mark_eV": -0.9, "upper_mark_eV": -0.3}}, "shares_within_0.3_eV_of_the_valence_band_top_percent": {"I 5p": 71, "Br 4p": 26, "the rest": 2}, "shares_within_0.3_eV_of_the_conduction_band_bottom_percent": {"Br 4p": 1, "I 5p": 1, "the rest": 98}, "shares_of_the_highest_filled_state_percent": {"I 5p": 74, "Br 4p": 24, "the rest": 2}, "shares_of_the_lowest_empty_state_percent": {"the rest": 100}}, "structure": {"cell": {"a": 6.984, "c": 13.924}, "sites": [["Rb", "4c", 0, 0.5, 0], ["Rb", "4e", 0, 0, 0.2587], ["I", "2a", 0, 0, 0], ["Br", "2b", 0, 0, 0.5], ["Br", "4d", 0, 0.5, 0.25]], "relaxed_in": "r²SCAN+rVV10", "starting_structure": "a calculated one from the Alexandria database"}, "ground_state": {"method": "r²SCAN+rVV10", "program": "our DFT code", "energy_above_hull_meV_per_atom": 14, "magnetic_order": "none"}, "notes_on_the_results": {"notes": ["The highest energy at which Rb 4p holds most of the states is −8.66 eV, and the next band begins 7.50 eV above that.", "The rest of the states lies in shells that aren't named, such as most elements' outer s, or in no orbital, as between the atoms. At the conduction-band bottom it is so large that the named shells are a poor description. Most metals' empty p shells aren't projected on, so their neighbours' counts and shares take in part of that weight."]}, "run_times": {"this_property": ["Our DFT code, r²SCAN+rVV10 single point with density of states (8 atoms, 4×4×4 k-mesh, 9×9×9 k-mesh for the density of states): 19 s on 16 vCPUs (Intel Xeon)."]}}